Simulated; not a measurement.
{"formula": "CsMnIO6", "space_group": "P312", "property": "effective masses", "method": {"name": "r²SCAN without spin–orbit coupling or phonons, as the bare bands' conductivity masses, averaged over each edge's carriers at 300 K", "program": "The DFT code and BoltzTraP2 26.3.1", "known_error": "We have no test on magnets or on bands as narrow as its holes', whose masses depend strongly on the functional, and whose real carriers often hop as small polarons."}, "notes": ["A carrier's mass is the harmonic mean over directions.", "The distance to the next band is the least at one k-point, among the states within 0.1 eV of the edge.", "The masses are averaged over magnetic domains.", "The moments are held in their order, which a real crystal may have lost at 300 K. Another order, even of nearly the same energy, can halve or double a heavy mass.", "Values are capped at 50 mₑ. A heavier mass is only rough, and the interpolation's noise can make it far too light.", "The remaining notes are on the crystal's structure and ground state.", "r²SCAN can choose the wrong magnetic order, or give one to a crystal that really has none."], "caution": "The crystal's structure or ground state is in some doubt; see the notes after the results.", "structure": {"cell": {"a": 5.039, "c": 6.857}, "sites": [["Cs", "1a", 0, 0, 0], ["Mn", "1d", "1/3", "2/3", 0.5], ["I", "1f", "2/3", "1/3", 0.5], ["O", "6l", 0.3821, 0.0019, 0.6549]], "relaxed_in": "r²SCAN", "starting_structure": "a calculated one, made by putting other elements into a structure from the Materials Project or the Crystallography Open Database and relaxing it with the learned potential PET-OMat"}, "values": {"electron_mass_mₑ": 2.7, "electron_masses_by_direction_mₑ": {"in the ab plane": 1.9, "along c": 22}, "electron_density_of_states_mass_mₑ": 3.4, "effective_density_of_conduction_states_at_300_K_per_cm3": 1.6e+20, "distance_to_the_next_conduction_band_of_its_spin_eV": 0.37, "hole_mass_mₑ": 48, "hole_masses_by_direction_mₑ": {"in the ab plane": 34, "along c": "over 50"}, "hole_density_of_states_mass_mₑ": 21, "effective_density_of_valence_states_at_300_K_per_cm3": 2.4e+21, "distance_to_the_next_valence_band_of_its_spin_eV": 0.17}, "ground_state": {"method": "r²SCAN", "program": "dft", "energy_above_hull_meV_per_atom": 0, "magnetic_order": "antiferromagnetic"}, "notes_on_the_results": {"notes": ["Holes: 33.9 mₑ in the ab plane and 310 along c, with a harmonic mean of 48.3. Their density-of-states mass, with all bands and valleys, is 21.1 mₑ. At the edge's own wavevector, the next band of its spin lies 0.28 eV lower. Among the states within 0.1 eV of the edge, that vertical distance falls to about 0.17 eV.", "The magnetic cell is twice as large as the crystal's primitive cell. That folds the bands, so the next band can be the same one, brought from another wavevector.", "The remaining notes are on the crystal's structure and ground state.", "Without a U, the gap in r²SCAN of a compound with moments on an open d shell can be several times too narrow."]}, "run_times": {"this_property": ["r²SCAN single point with band energies, 6 runs (18 atoms, 162 k-points, spin-polarised): from 18 s (bands at 55 k-points) to 3.0 min (bands at 320 k-points) on 16 vCPUs, summing to 6.1 min.", "BoltzTraP2, band interpolation and Boltzmann transport (18 atoms, 10 bands, 472 irreducible k-points): 6 s on 4 vCPUs (AMD EPYC).", "Together these used 98 vCPU-minutes."]}}